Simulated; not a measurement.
{"formula": "Li3AsO4", "space_group": "Pmn2_1", "property": "Seebeck coefficient against doping and temperature", "of": {"carriers": "holes"}, "method": {"name": "Boltzmann equation at a constant relaxation time, on HSE06's bands with spin–orbit coupling, as our own script fitted them to its levels and r²SCAN's", "program": "The DFT code and BoltzTraP2 26.3.1", "known_error": "In our only tests with gaps over 1 eV in r²SCAN, on three oxides and TiCoSb, whose gaps reach 2.2 eV, it fell short of all 14 measured coefficients, typically by a third."}, "notes": ["BoltzTraP2 interpolated the bands from 113 k-points that symmetry leaves distinct, and misses further points near the edges by about 2 meV.", "Each mass is that of one parabolic band with as many holes and the same conductivity or Seebeck coefficient.", "The values without an axis are for grains of all orientations side by side.", "While one sign of carrier conducts, the coefficient depends on how the relaxation time changes with energy, and not on its length. The second set of values has scattering in proportion to the density of states, which in doped crystals missed measurements by more, nearly always falling short, and sometimes had the wrong sign.", "Doping only moves the Fermi level in the static crystal's bands, which is crude at 10²¹ per cm³. Phonon drag and polarons are left out, and whether the crystal can be so doped or so heated isn't calculated.", "The remaining notes are on the crystal's structure and ground state.", "The gap in r²SCAN is typically 20 to 30% too narrow, by our tests."], "caution": "Some of these results are doubtful; see the notes after them.", "values": {"net_doping_per_cm3": [1e+18, 1e+19, 1e+20, 1e+21], "seebeck_coefficient_microvolt_per_K": {"300 K": [693, 496, 306, 152], "600 K": [833, 634, 437, 248], "900 K": [894, 696, 498, 302]}, "seebeck_coefficient_with_scattering_by_density_of_states_microvolt_per_K": {"300 K": [583, 386, 194, 35], "600 K": [723, 525, 327, 138], "900 K": [800, 602, 404, 210]}, "seebeck_coefficient_by_axis_microvolt_per_K": {"a": {"300 K": [683, 486, 295, 140], "600 K": [818, 620, 422, 233], "900 K": [883, 685, 486, 292]}, "b": {"300 K": [681, 484, 293, 138], "600 K": [819, 621, 423, 235], "900 K": [886, 688, 490, 295]}, "c": {"300 K": [718, 521, 331, 177], "600 K": [856, 658, 460, 270], "900 K": [908, 709, 511, 315]}}, "conductivity_over_relaxation_time_1e18_per_ohm_m_s": {"300 K": [0.0064, 0.063, 0.61, 4.7], "600 K": [0.0029, 0.029, 0.28, 2.5], "900 K": [0.0018, 0.018, 0.18, 1.7]}, "conductivity_over_relaxation_time_by_axis_1e18_per_ohm_m_s": {"a": {"300 K": [0.0077, 0.077, 0.74, 5.4], "600 K": [0.0031, 0.031, 0.31, 2.7], "900 K": [0.0019, 0.019, 0.18, 1.7]}, "b": {"300 K": [0.0055, 0.055, 0.52, 3.8], "600 K": [0.0022, 0.022, 0.22, 1.9], "900 K": [0.0013, 0.013, 0.13, 1.2]}, "c": {"300 K": [0.0058, 0.058, 0.57, 4.8], "600 K": [0.0032, 0.032, 0.32, 3.0], "900 K": [0.0022, 0.022, 0.22, 2.2]}}, "fermi_level_below_the_valence_band_top_eV": {"300 K": [-0.14, -0.08, -0.02, 0.06], "600 K": [-0.37, -0.26, -0.14, -0.01], "900 K": [-0.64, -0.46, -0.28, -0.1]}, "conductivity_mass_in_electron_masses": {"300 K": [4.4, 4.4, 4.6, 6.0], "600 K": [9.9, 9.9, 10, 11], "900 K": [16, 16, 16, 16]}, "seebeck_mass_in_electron_masses": {"300 K": [4.7, 4.7, 4.9, 6.2], "600 K": [6.9, 6.9, 7.0, 7.2], "900 K": [7.4, 7.4, 7.4, 7.4]}, "highest_power_factor_over_relaxation_time_1e10_W_per_m_K2_s": {"300 K": 11, "600 K": 16, "900 K": 16}, "doping_at_that_power_factor_per_cm3": {"300 K": 1e+21, "600 K": 1e+21, "900 K": 1e+21}, "seebeck_coefficient_at_that_power_factor_microvolt_per_K": {"300 K": 152, "600 K": 248, "900 K": 302}, "gap_of_these_bands_eV": 6.51}, "structure": {"cell": {"a": 6.25, "b": 5.366, "c": 4.943}, "sites": [["Li", "2a", 0, 0.1655, 0], ["Li", "4b", 0.2478, 0.331, 0.4999], ["As", "2a", 0, 0.8296, 0.4924], ["O", "2a", 0, 0.1285, 0.602], ["O", "2a", 0, 0.8245, 0.1498], ["O", "4b", 0.2219, 0.6804, 0.6047]], "relaxed_in": "r²SCAN", "starting_structure": "a calculated one from the Materials Project"}, "ground_state": {"method": "r²SCAN", "program": "dft", "energy_above_hull_meV_per_atom": 0, "magnetic_order": "none"}, "notes_on_the_results": {"notes": ["The bands are r²SCAN's, corrected by a fit to HSE06's own levels at 42 k-points. Near the edges the fit misses a point that is left out of it by about 8 meV, on average.", "The bands have a gap of 6.51 eV, against a gap of 5.24 eV in r²SCAN with spin–orbit coupling.", "Within 0.3 eV of their top, the valence bands have maxima at the zone-boundary point k = (0, 0.5, 0) (one valley), at a point near k = (0, 0.04, 0.36) (2 valleys, 0.07 eV lower), at the zone-boundary point k = (0, 0, 0.5) (one valley, in one spin–orbit branch, 0.12 eV lower), at a point near k = (0.5, 0.42, 0.33) (2 valleys, 0.16 eV lower) and further off at other points. Here k is in the reciprocal axes of the conventional cell. Valleys with a barrier of under 15 meV between them count as one. Where the coupling parts the spins, a valley that is named for a point may lie beside it.", "The highest power factor is sought among the dopings of 10¹⁷ to 10²¹ per cm³ that give the coefficient the carriers' own sign, and leave the Fermi level within 0.5 eV of the gap. At 300, 600 and 900 K it is still rising at one of those limits."]}, "run_times": {"this_property": ["r²SCAN+SOC single point with band energies, 4 runs (16 atoms, 72 k-points): from 14 s (bands at 12 k-points) to 36 s (bands at 54 k-points) on 16 vCPUs (Intel Xeon), summing to 96 s.", "Gaussian-process model of a hybrid's correction to the bands, 3 runs: 1 to 2 s each on 4 vCPUs (Intel Xeon), summing to 5 s.", "HSE06+SOC single point with band energies, 2 runs (16 atoms, 36 k-points, light settings): 92 s (bands at 12 k-points) and 2.0 min (bands at 18 k-points) on 16 vCPUs (Intel Xeon).", "BoltzTraP2, band interpolation and Boltzmann transport (16 atoms, 26 bands, 113 irreducible k-points): 10 s on 4 vCPUs (AMD EPYC).", "BoltzTraP2, band interpolation and search for valleys (16 atoms, 26 bands, 113 irreducible k-points): 3 s on 4 vCPUs (Intel Xeon).", "Together these used 84 vCPU-minutes."]}}